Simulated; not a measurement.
{"formula": "Mn3Cr3Te2O16", "space_group": "P1", "property": "magnetic ground state among collinear orders", "method": {"name": "r²SCAN+U (U = 1.7 eV on Mn and 1 eV on Cr)", "program": "dft", "known_error": "On oxides and halides with a U in our tests, it told rightly whether a magnet has a net moment or is an antiferromagnet in 158 of 184, missed measured ordered moments by 0.3 μB on average, and gave an order to 10 of 11 that really have none. Its competing phases and elements may have used any of our builds. Put on one zero, their energies agreed within 0.13 meV per atom in nine of ten, but about one magnetic run in fifty ended in another state."}, "notes": ["The moments are spins alone, and a site's is that within a sphere whose radius is about 0.4 of its atom's shortest bond.", "A label such as Mn1 counts that element's sites, in the structure's order.", "The values with spin–orbit coupling rest on a further run, with no atom moved and the spins started along c. All the others leave it out.", "In our tests on oxides, the gap in r²SCAN with a U missed measured ones by 0.5 eV on average, and was about as often too wide as too narrow."], "caution": "Some of these results are doubtful; see the notes after them.", "structure": {"cell": {"a": 5.828, "b": 5.858, "c": 9.082, "alpha": 88.86, "beta": 89.89, "gamma": 60.43}, "sites": [["Mn", "1a", 0, 0, 0], ["Mn", "1a", 0.1568, 0.6682, 0.5035], ["Mn", "1a", 0.657, 0.1718, 0.4988], ["Cr", "1a", 0.0016, 0.4916, 0.9994], ["Cr", "1a", 0.4961, 0.9985, 0.0008], ["Cr", "1a", 0.6537, 0.6654, 0.4997], ["Te", "1a", 0.1589, 0.1718, 0.7246], ["Te", "1a", 0.5023, 0.4931, 0.2221], ["O", "1a", 0.1623, 0.1547, 0.1027], ["O", "1a", 0.1788, 0.6562, 0.1114], ["O", "1a", 0.3024, 0.8744, 0.8697], ["O", "1a", 0.3099, 0.3093, 0.8653], ["O", "1a", 0.3535, 0.7803, 0.3611], ["O", "1a", 0.3753, 0.3198, 0.3594], ["O", "1a", 0.4787, 0.0088, 0.6104], ["O", "1a", 0.488, 0.488, 0.5997], ["O", "1a", 0.6681, 0.6545, 0.1164], ["O", "1a", 0.6695, 0.1724, 0.1111], ["O", "1a", 0.7909, 0.3469, 0.3746], ["O", "1a", 0.8274, 0.8435, 0.4088], ["O", "1a", 0.8356, 0.8378, 0.9056], ["O", "1a", 0.8702, 0.3054, 0.8723], ["O", "1a", 0.9877, 0.0235, 0.616], ["O", "1a", 0.9915, 0.4963, 0.6183]], "relaxed_in": "r²SCAN+U (U = 1.7 eV on Mn and 1 eV on Cr)", "starting_structure": "a calculated one from the Alexandria database"}, "values": {"magnetic_order": "ferromagnetic", "kind_of_order_is_decided_in_this_method": true, "net_moment_μB_per_formula_unit": 19.0, "magnetisation_T": 0.82, "site_moments_μB": {"Mn1": 2.76, "Mn2": 3.3, "Mn3": 2.72, "Cr3": 2.4, "Cr1": 2.38, "Cr2": 2.38, "O13": 0.04, "O15": 0.05, "O14": -0.07, "O3": -0.06, "O11": -0.08}, "with_spin_orbit": {"sizes_of_spin_moments_μB": {"Mn": {"from": 2.72, "to": 3.3}, "Cr": 2.38}, "net_spin_moment_μB_per_formula_unit": 19.0}, "without_it_on_the_same_k_points": {"sizes_of_spin_moments_μB": {"Mn": {"from": 2.72, "to": 3.3}, "Cr": 2.38}, "net_spin_moment_μB_per_formula_unit": 19.0}, "list_of_orders_from_another_structure_or_filling": [{"order": "parallel spins", "energy_meV_per_magnetic_atom": 0}, {"order": "spins opposed in none of the Cr–Mn pairs at 2.89 Å, all at 4.83 Å and none of the Cr–Cr pairs at 4.84 Å", "energy_meV_per_magnetic_atom": 1.1}, {"order": "spins opposed in none of the Cr–Mn pairs at 2.89 Å, none at 4.83 Å and all of the Cr–Cr pairs at 4.84 Å", "energy_meV_per_magnetic_atom": 4.9}, {"order": "spins opposed in all of the Cr–Mn pairs at 2.89 Å, all at 4.83 Å and none of the Cr–Cr pairs at 4.84 Å", "energy_meV_per_magnetic_atom": 19.9}, {"order": "Cr opposed to Mn (spins opposed in all of the Cr–Mn pairs at 2.89 Å, all at 4.83 Å and none of the Cr–Cr pairs at 4.84 Å)", "energy_meV_per_magnetic_atom": 30}]}, "ground_state": {"method": "r²SCAN+U", "program": "dft", "energy_above_hull_meV_per_atom": 100}, "notes_on_the_results": {"notes": ["By their coarse meshes of k-points, the list's energies can be several meV off.", "The runs in the list of orders had another structure, spin state or filling of the orbitals than the ground state, so their energies don't measure the coupling of its spins.", "The crystal's relaxation began in space group Cm with 24 atoms in the primitive cell, and didn't keep that symmetry.", "This is the lowest state found from 37 collinear starts. The list's distances and energies, per Mn or Cr atom, are from rougher runs with fewer k-points, on the structure to which parallel spins first relaxed. With the two compared states relaxed and with the full k-points, the best other state (spins opposed in none of the Cr–Mn pairs at 2.89 Å, all at 4.83 Å and all of Cr–Cr at 4.84 Å) lies 2.7 meV per Mn or Cr atom higher. The list leaves out further states, from +5.6 up. In the list, the states at 0, +1.1, +4.9 and +30 are metals.", "Parallel spins gain 24 meV per Mn or Cr atom by a distortion that changes the crystal's symmetry, to which an opposed order led.", "Another order, which lay 1.1 meV per Mn or Cr atom above parallel spins in the rougher runs, has no final run on this state's structure. So their lead may be smaller.", "The electrons with a U may settle in several states, and this is the lowest that a search found in this cell."]}}